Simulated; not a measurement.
{"formula": "Hf2Au2In", "space_group": "P4_2/mnm", "property": "orbital make-up of the electronic states", "method": {"name": "r²SCAN, with Löwdin's projections of the states", "program": "our DFT code", "known_error": "In our tests on 61 crystals, our DFT code and VASP agreed within 0.05 eV on a centre and 1 point on a share nine times in ten, but another choice of orbitals often changes a share by 10 to 60% of itself, and typically moves a centre by 0.1 eV, or by 0.3 for an early metal's d and 0.7 for a metal's p."}, "notes": ["Our DFT code projects the states on free atoms' orbitals, made orthogonal by Löwdin's method, and our own script averages over energy, so counts and shares are approximate.", "A shell's centre is the mean energy of the middle 80% of its filled states, over all its element's atoms, and its marks are the means around their 10% and 90% points. Its count includes its share of the bonds, so a formally empty shell has one too.", "Energies are from the Fermi level, and states are counted down to −12 eV, or −17 for Hf 5d, In 5s and In 5p. A shell may have gaps between its marks, so its centre is a mean and needn't be a level. Weight in a distant band can pull a mark far out, and the centre too.", "Densities of states are of both spins, and are converged to about 5%, except beside narrow peaks and in dips. Those at the Fermi level are averaged over about 0.1 eV, so beside a steep edge they take in its tail.", "The rest of the states lies in shells that aren't named, such as most elements' outer s, or in no orbital, as between the atoms. Most metals' empty p shells aren't projected on, so their neighbours' counts and shares take in part of that weight.", "These states are calculated without spin–orbit coupling, which would split Au 5d, Hf 5d and In 5p."], "values": {"filled_shells": {"Hf 5d": {"electrons_per_atom": 3.1, "centre_eV": -2.92, "lower_mark_eV": -7.0, "upper_mark_eV": -0.5}, "Au 5d": {"electrons_per_atom": 9.4, "centre_eV": -6.07, "lower_mark_eV": -7.3, "upper_mark_eV": -4.6}, "In 5s": {"electrons_per_atom": 1.2, "centre_eV": -6.43, "lower_mark_eV": -8.9, "upper_mark_eV": -2.8}, "In 5p": {"electrons_per_atom": 2.5, "centre_eV": -3.44, "lower_mark_eV": -7.3, "upper_mark_eV": -1.1}}, "states_at_the_fermi_level_per_eV_per_atom": 0.37, "mean_states_per_eV_per_atom_in_ranges_from_the_fermi_level": {"−1.5 to 0 eV": 0.49, "−0.3 to 0 eV": 0.28, "0 to 0.3 eV": 0.78, "0 to 1.5 eV": 0.68}, "shares_at_the_fermi_level_percent": {"Hf 5d": 70, "Au 5d": 9, "In 5p": 6, "In 5s": 2, "the rest": 13}, "states_at_the_fermi_level_per_eV_per_atom_of_its_element": {"Hf 5d": 0.66, "Au 5d": 0.08, "In 5s": 0.034, "In 5p": 0.12}}, "structure": {"cell": {"a": 7.548, "c": 6.978}, "sites": [["Hf", "4f", 0.1483, 0.1483, 0], ["Hf", "4g", 0.304, 0.696, 0], ["Au", "8j", 0.3708, 0.3708, 0.2067], ["In", "4d", 0, 0.5, 0.25]], "relaxed_in": "r²SCAN", "starting_structure": "a calculated one from the Open Quantum Materials Database"}, "ground_state": {"method": "r²SCAN", "program": "our DFT code", "energy_above_hull_meV_per_atom": 23, "magnetic_order": "none"}, "notes_on_the_results": {"notes": ["Within 1.5 eV of the Fermi level the density of states, per eV and atom and averaged over about 0.1 eV, is highest (0.95) at +0.25 eV. It stays above half of that from +0.03 to +0.47 eV. Within 1.5 eV of the Fermi level it is lowest (0.28) at −0.20 eV."]}, "run_times": {"this_property": ["Our DFT code, r²SCAN single point with density of states (20 atoms, 5×5×5 k-mesh, 810-point k-mesh for the density of states): 67 s on 16 vCPUs (AMD EPYC)."]}}